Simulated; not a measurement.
{"formula": "MgHSe", "space_group": "C2/m", "property": "relaxed structure and formation energy", "method": {"name": "r²SCAN+rVV10", "program": "dft", "known_error": "On layered crystals in our tests, it missed measured formation enthalpies by 0.08 eV per atom and volumes by 1.9% on average. Its competing phases and elements may have used any of our builds. Put on one zero, their energies agreed within 0.13 meV per atom in nine of ten, but about one magnetic run in fifty ended in another state."}, "notes": ["A learned potential took the relaxation's first steps, and DFT finished it. No distortion of lower symmetry was looked for, except any that an order of spins or orbitals brings, so the crystal may be unstable against one.", "The hull is built from a list of measured and predicted phases of these elements, in the same method. Most of those were relaxed by a learned potential and then loosely by DFT, which in a few left the potential's cell as it was.", "The formation energy leaves out zero-point energy, which matters with so much hydrogen.", "The formation energy is relative to hcp Mg, H₂ molecules and trigonal Se.", "Our list of phases has no other structure of this formula, so none was compared.", "The gap in r²SCAN+rVV10 is typically 20 to 30% too narrow, by our tests."], "structure": {"cell": {"a": 7.492, "b": 4.355, "c": 8.487, "beta": 108.7}, "sites": [["Mg", "4i", 0.1179, 0, 0.3639], ["H", "4g", 0, 0.0859, 0], ["Se", "4i", 0.2389, 0, 0.6977]], "relaxed_in": "r²SCAN+rVV10", "before_relaxation": {"source": "a calculated one from the Alexandria database", "space_group": "C2/m", "cell": {"a": 7.555, "b": 4.368, "c": 9.191, "beta": 108.09}, "sites": [["Mg", "4i", 0.1202, 0, 0.3765], ["H", "4g", 0, 0.0862, 0], ["Se", "4i", 0.2368, 0, 0.6857]]}}, "values": {"formation_energy_eV_per_atom": -0.89, "energy_above_hull_meV_per_atom": 93, "cohesive_energy_eV_per_atom": 3.17, "band_gap_eV": 3.76, "gap_is_direct": false, "least_direct_gap_eV": 3.8, "density_g_per_cm3": 2.64, "volume_Å3_per_atom": 21.86, "magnetic_order": "none", "dimensions_of_bonding": 2, "is_polar": false, "nearest_neighbours_Å": {"H–H": 0.75, "Mg–Se": 2.55}, "neighbours": {"Mg": "4 Se (3 at 2.55 and 1 at 2.68 Å) [MgSe₄, with angles of 101, 116 and 117°]", "H": "1 H at 0.75 Å", "Se": "4 Mg (3 at 2.55 and 1 at 2.68 Å)"}, "shortest_distances_of_other_pairs_Å": {"Mg–Mg": 3.33}, "lowest_mixture_of_other_formulas": [{"formula": "MgSe", "space_group": "Fm-3m", "share_of_atoms": 0.667, "formation_energy_eV_per_atom": -1.473, "structure_is_from": "the Materials Project"}, {"formula": "H2", "space_group": "I4/mmm", "share_of_atoms": 0.333, "formation_energy_eV_per_atom": -0.004, "structure_is_from": "the Materials Project"}], "energy_above_that_mixture_meV_per_atom": 93}, "notes_on_the_results": {"notes": ["Through its 4 Se, Mg shares edges with 3 Mg, and corners with 6 Mg (Mg–Se–Mg 116 to 117°).", "The strongest bonds, judged by their lengths, form layers and separate H₂ groups, and the shortest contact between those is Mg–H at 2.95 Å.", "No moments survive from a start with parallel spins.", "The band gap is indirect, from a point near k = (0.26, 0, 0.35) to the zone-boundary point k = (0, 0, 0.5). At their nearest, the two edges' k-points lie 0.22 Å⁻¹ apart. The least direct gap lies at the zone-boundary point k = (0, 0, 0.5). Here k is in the reciprocal axes of the conventional cell."]}, "run_times": {"relaxation_and_ground_state": ["The learned potential PET-MAD, first guess at the structure, which DFT may not use (6 atoms): 16 s on 4 vCPUs (AMD EPYC).", "r²SCAN+rVV10 single point (6 atoms, 72 k-points, spin-polarised): 14 s on 4 vCPUs (Intel Xeon).", "r²SCAN+rVV10 relaxation (6 atoms, 72 k-points, 9 steps): 16 s on 4 vCPUs (Intel Xeon).", "r²SCAN+rVV10 relaxation (6 atoms, 288 k-points, 2 steps): 8 s on 16 vCPUs (Intel Xeon).", "r²SCAN+rVV10 single point with band energies, 4 runs (6 atoms, 72 k-points): from 7 s to 8 s (both of those: bands at 15 k-points) on 4 vCPUs (Intel Xeon), summing to 31 s.", "Together these used 7.3 vCPU-minutes."]}}